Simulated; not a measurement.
{"formula": "NdZnPO", "space_group": "R-3m", "property": "Seebeck coefficient against doping and temperature", "of": {"carriers": "holes"}, "method": {"name": "Boltzmann equation at a constant relaxation time, on HSE06's bands without spin–orbit coupling, as our own script fitted them to its levels and r²SCAN's", "program": "Our DFT code and BoltzTraP2 26.3.1", "known_error": "In our only tests with gaps over 1 eV in r²SCAN, on three oxides and TiCoSb, whose gaps reach 2.2 eV, it fell short of all 14 measured coefficients, typically by a third. Those tests were with spin–orbit coupling."}, "notes": ["BoltzTraP2 interpolated the bands from 315 k-points that symmetry leaves distinct, and misses further points near the edges by about 1 meV.", "Each mass is that of one parabolic band with as many holes and the same conductivity or Seebeck coefficient.", "While one sign of carrier conducts, the coefficient depends on how the relaxation time changes with energy, and not on its length. The second set of values has scattering in proportion to the density of states, which in doped crystals missed measurements by more, nearly always falling short, and sometimes had the wrong sign.", "The highest power factor is sought among the dopings of 10¹⁷ to 10²¹ per cm³ that give the coefficient the carriers' own sign, and leave the Fermi level within 0.5 eV of the gap.", "Doping only moves the Fermi level in the static crystal's bands, which is crude at 10²¹ per cm³. Phonon drag and polarons are left out, and whether the crystal can be so doped or so heated isn't calculated.", "The remaining notes are on the crystal's structure and ground state.", "Nd is calculated as trivalent, with its 4f electrons held in the core, so their moment and levels are left out. Its PAW file is pslibrary's, regenerated with an added f projector that was set by agreement with VASP.", "The gap in r²SCAN is typically 20 to 30% too narrow, by our tests."], "caution": "Some of these results are doubtful; see the notes after them.", "values": {"net_doping_per_cm3": [1e+18, 1e+19, 1e+20, 1e+21], "seebeck_coefficient_microvolt_per_K": {"300 K": [522, 326, 141, 22], "600 K": [596, 398, 204, 43], "900 K": [636, 438, 241, 63]}, "seebeck_coefficient_with_scattering_by_density_of_states_microvolt_per_K": {"300 K": [477, 283, 118, 16], "600 K": [571, 374, 186, 32], "900 K": [616, 418, 224, 46]}, "seebeck_coefficient_by_axis_microvolt_per_K": {"a": {"300 K": [524, 327, 142, 22], "600 K": [598, 400, 205, 43], "900 K": [637, 439, 242, 63]}, "c": {"300 K": [476, 278, 88, 16], "600 K": [542, 344, 151, 34], "900 K": [586, 388, 194, 59]}}, "conductivity_over_relaxation_time_1e18_per_ohm_m_s": {"300 K": [0.056, 0.56, 5.3, 42], "600 K": [0.051, 0.51, 5.0, 41], "900 K": [0.048, 0.48, 4.7, 39]}, "conductivity_over_relaxation_time_by_axis_1e18_per_ohm_m_s": {"a": {"300 K": [0.081, 0.81, 7.8, 62], "600 K": [0.075, 0.75, 7.3, 61], "900 K": [0.071, 0.71, 6.9, 59]}, "c": {"300 K": [0.0065, 0.062, 0.44, 1.3], "600 K": [0.0039, 0.038, 0.31, 1.3], "900 K": [0.0028, 0.028, 0.25, 1.3]}}, "fermi_level_below_the_valence_band_top_eV": {"300 K": [-0.09, -0.03, 0.05, 0.32], "600 K": [-0.24, -0.12, 0.02, 0.32], "900 K": [-0.4, -0.22, -0.03, 0.31]}, "conductivity_mass_in_electron_masses": {"300 K": [0.5, 0.5, 0.53, 0.68], "600 K": [0.55, 0.55, 0.57, 0.69], "900 K": [0.59, 0.59, 0.6, 0.71]}, "seebeck_mass_in_electron_masses": {"300 K": [1.3, 1.2, 1.2, 0.73], "600 K": [1.1, 1.1, 1.1, 0.73], "900 K": [1.0, 1.0, 0.97, 0.71]}, "highest_power_factor_over_relaxation_time_1e10_W_per_m_K2_s": {"300 K": 11, "600 K": 22, "900 K": 31}, "doping_at_that_power_factor_per_cm3": {"300 K": 8e+19, "600 K": 2e+20, "900 K": 2e+20}, "seebeck_coefficient_at_that_power_factor_microvolt_per_K": {"300 K": 158, "600 K": 167, "900 K": 171}, "gap_of_these_bands_eV": 2.0}, "structure": {"cell": {"a": 3.979, "c": 31.129}, "sites": [["Nd", "6c", 0, 0, 0.1186], ["Zn", "6c", 0, 0, 0.3039], ["P", "6c", 0, 0, 0.3853], ["O", "6c", 0, 0, 0.1949]], "relaxed_in": "r²SCAN", "starting_structure": "a calculated one from the Materials Project"}, "ground_state": {"method": "r²SCAN", "program": "our DFT code", "energy_above_hull_meV_per_atom": 0, "magnetic_order_without_4f_moments": "none"}, "notes_on_the_results": {"notes": ["The bands are r²SCAN's, corrected by a fit to HSE06's own levels at 58 k-points. Near the edges the fit misses a point that is left out of it by about 2 meV, on average.", "The bands have a gap of 2.00 eV, against a gap of 1.49 eV in r²SCAN. The 4f electrons of Nd are held in the core. That leaves out their moments, which would scatter the carriers, and their levels, which may lie in the gap and trap them.", "Within 0.3 eV of their top, the valence bands have maxima at the zone-boundary point k = (0, 0, 1.5) (one valley, shared by 2 bands). Here k is in the reciprocal axes of the conventional cell. Valleys with a barrier of under 15 meV between them count as one.", "These bands leave out spin–orbit coupling, which our DFT code can't give with the PAW files that we made to hold 4f in the core. It would change the coefficient wherever it splits or moves a band's edge, and may well split the holes', which several bands share. In VASP's r²SCAN, the bands have a gap of 1.46 eV with it, and a gap of 1.49 eV without.", "The values without an axis are for grains of all orientations side by side. It can conduct under 5% as well along c as it does at best, so the coefficient there is of little use.", "The remaining notes are on the crystal's structure and ground state.", "Learned potentials relaxed some other structures of this formula and put them higher, and DFT didn't calculate them, so one may still be lower."]}, "run_times": {"this_property": ["Our DFT code, r²SCAN single point with band energies, 8 runs (8 atoms, 100 k-points): from 7 s (bands at 10 k-points) to 18 s (bands at 103 k-points) on 4 vCPUs (AMD EPYC), summing to 86 s.", "Gaussian-process model of a hybrid's correction to the bands, 3 runs: 1 to 2 s each on 4 vCPUs (Intel Xeon), summing to 4 s.", "Our DFT code, HSE06 single point with band energies, 2 runs (8 atoms, 64 k-points, light settings): 2.8 min (bands at 20 k-points) and 3.5 min (bands at 28 k-points) on 16 vCPUs (AMD EPYC).", "BoltzTraP2, band interpolation and Boltzmann transport (8 atoms, 7 bands, 315 irreducible k-points): 17 s on 4 vCPUs (Intel Xeon).", "BoltzTraP2, band interpolation and search for valleys (8 atoms, 7 bands, 315 irreducible k-points): 15 s on 4 vCPUs (Intel Xeon).", "Together these used 1.8 vCPU-hours."]}}